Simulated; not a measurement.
{"formula": "NaAgSnCl6", "space_group": "P-31c", "property": "electric field gradients and quadrupole couplings", "method": {"name": "r²SCAN+rVV10", "program": "dft", "known_error": "In our tests on 74 crystals, 83 quadrupole couplings of various elements lay typically 10% from the measured ones, and within 25% four times in five, though small ones can be far off."}, "notes": ["The gradients are for atoms at rest. Vzz is the tensor's principal value of largest size. A coupling is the size of eQVzz/h, for the isotope's tabulated quadrupole moment Q (Stone, IAEA, INDC(NDS)-0833, 2021).", "Spin–orbit coupling is left out, which can move the gradients at and beside Sn. In our tests it moved some heavy elements' by next to nothing, and Bi's in Bi₂Se₃ by over half.", "The remaining notes are on the crystal's structure and ground state.", "r²SCAN+rVV10 puts Cu's and Ag's filled d levels too high, so such a compound's gap is typically 1 to 2 eV too narrow, and can close."], "structure": {"cell": {"a": 6.631, "c": 11.56}, "sites": [["Na", "2c", "1/3", "2/3", 0.25], ["Ag", "2b", 0, 0, 0], ["Sn", "2d", "2/3", "1/3", 0.25], ["Cl", "12i", 0.0318, 0.3626, 0.6271]], "relaxed_in": "r²SCAN+rVV10", "starting_structure": "a calculated one from the Alexandria database"}, "values": {"sites": {"Na": {"Vzz_1e21_V_per_m2": 0.25, "asymmetry": 0.0, "isotope": "23Na", "quadrupole_coupling_size_MHz": 0.623, "highest_NQR_line_MHz": 0.311}, "Ag": {"Vzz_1e21_V_per_m2": -0.51, "asymmetry": 0.0}, "Sn": {"Vzz_1e21_V_per_m2": 0.27, "asymmetry": 0.0}, "Cl": {"Vzz_1e21_V_per_m2": 18.1, "asymmetry": 0.36, "Vzz_axis": "towards a neighbouring Sn", "isotope": "35Cl", "quadrupole_coupling_size_MHz": 35.8, "highest_NQR_line_MHz": 18.3}}}, "ground_state": {"method": "r²SCAN+rVV10", "program": "dft", "energy_above_hull_meV_per_atom": 15, "magnetic_order": "none"}, "notes_on_the_results": {"notes": ["By Löwdin's projections, Cl's p orbital along the axis of Vzz holds 1.62 electrons, and the two across it 1.93 each on average. These counts move charge from anions to cations, so they compare only between sites with like neighbours, and to about 0.03 electron. In our tests such counts followed large changes of a gradient, but not always those of about 10%."]}, "run_times": {"this_property": ["r²SCAN+rVV10 single point with electric field gradients (18 atoms, 144 k-points): 14 s on 16 vCPUs (Intel Xeon).", "r²SCAN+rVV10 single point (18 atoms, 144 k-points): 7 s on 16 vCPUs (AMD EPYC).", "Together these used 5.6 vCPU-minutes."]}}